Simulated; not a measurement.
{"formula": "BiGa2AlSe6", "space_group": "C2/c", "property": "one free layer's structure and bands, and the energy to peel it off the crystal", "method": {"name": "r²SCAN+rVV10, with HSE06 for the gap that is marked so", "program": "dft", "known_error": "In our tests its exfoliation energies lay within the wide scatter of measurements for three crystals and 35% under the one measurement for a fourth, the gaps of 11 monolayers were on average a fifth narrower than tunnelling spectra give on a substrate (which itself narrows them), and the ionisation energies of three dichalcogenides were within 0.15 eV of the usual values on a substrate, so that with the narrow gaps their affinities came out 0.4 to 0.6 eV too large, while wide-gap BN's ionisation energy was 1.5 eV too small. Those tests were all without HSE06."}, "notes": ["X lies along the layer's a, and Y along its b.", "The layer's other figures leave out spin–orbit coupling.", "The shortest contact between the crystal's layers is Se–Se.", "The layer was relaxed with about 14 Å of vacuum between its images, keeping its symmetry, and wasn't tested for distortions or unstable vibrations. Its cell is converged to about 0.3% by its stress, with any steps made between relaxations in fixed cells.", "The space group and the ground state are the bulk crystal's, as are the sizes of the errors in the later notes, though their warnings about the method hold for the layer too.", "The remaining notes are on the crystal's structure and ground state.", "Without spin–orbit coupling, the gap in r²SCAN+rVV10 of a compound of Pb, Bi or Po can be far wider than the real one, as it is in PbTe and Bi₂Te₃.", "With spin–orbit coupling a gap in r²SCAN+rVV10 is usually too narrow, so it needn't be nearer the real one than the gap without."], "caution": "Some of these results are doubtful; see the notes after them.", "values": {"exfoliation_energy_meV_per_Å2": 13.8, "exfoliation_energy_meV_per_atom": 62, "exfoliation_energy_from_a_better_stacking_meV_per_Å2": 14.3, "layer_band_gap_eV": 1.89, "layer_gap_is_direct": false, "layer_least_direct_gap_eV": 2.02, "layer_valence_top_at": "a point 0.3 of the way from Γ to X", "layer_conduction_bottom_at": "Γ", "layer_band_gap_hse06_eV": 2.35, "layer_band_gap_with_spin_orbit_eV": 1.63, "layer_ionisation_energy_eV": 6.06, "layer_electron_affinity_eV": 4.16, "layer_magnetic_order": "none", "layer_thickness_between_outermost_nuclei_Å": 3.26, "layer_strain_when_freed_percent": {"least": 0.1, "greatest": 0.2}, "layer_spacing_in_the_crystal_Å": 6.3, "shortest_contact_between_layers_Å": 3.7}, "structure": {"free_layer": {"layer_group_in_its_standard_setting": "p2/b11", "cell": {"a": 6.951, "b": 13.048, "gamma": 90.0}, "columns": ["element", "x", "y", "height_Å"], "atoms": [["Bi", 0.25, 0.5858, 0.0], ["Bi", 0.75, 0.4142, 0.0], ["Ga", 0.4361, 0.9109, -0.892], ["Ga", 0.9361, 0.0891, -0.892], ["Ga", 0.0639, 0.9109, 0.892], ["Ga", 0.5639, 0.0891, 0.892], ["Al", 0.25, 0.3223, 0.0], ["Al", 0.75, 0.6777, 0.0], ["Se", 0.0391, 0.2485, -1.632], ["Se", 0.5391, 0.7515, -1.632], ["Se", 0.4013, 0.4337, -1.615], ["Se", 0.9013, 0.5663, -1.615], ["Se", 0.0922, 0.9289, -1.562], ["Se", 0.5922, 0.0711, -1.562], ["Se", 0.4078, 0.9289, 1.562], ["Se", 0.9078, 0.0711, 1.562], ["Se", 0.0987, 0.4337, 1.615], ["Se", 0.5987, 0.5663, 1.615], ["Se", 0.4609, 0.2485, 1.632], ["Se", 0.9609, 0.7515, 1.632]], "relaxed_in": "r²SCAN+rVV10"}, "bulk_crystal": {"cell": {"a": 13.702, "b": 13.031, "c": 6.936, "beta": 113.03}, "sites": [["Bi", "4e", 0, 0.0886, 0.25], ["Ga", "8f", 0.0728, 0.4115, 0.1234], ["Al", "4e", 0, 0.8216, 0.25], ["Se", "8f", 0.1229, 0.4275, 0.5077], ["Se", "8f", 0.1279, 0.2489, 0.0686], ["Se", "8f", 0.128, 0.0672, 0.6964]], "relaxed_in": "r²SCAN+rVV10", "starting_structure": "a calculated one from the Alexandria database"}}, "ground_state": {"method": "r²SCAN+rVV10", "program": "dft", "energy_above_hull_meV_per_atom": 65, "magnetic_order": "none"}, "notes_on_the_results": {"notes": ["By an estimate from runs of rigid layers, the crystal would gain 0.5 meV/Å² by sliding its layers to another stacking.", "Where the edges lie is less sure than the gap, since other valleys may come close.", "In HSE06, by the DFT code, at the same positions and without spin–orbit coupling, the layer's gap is 2.35 eV, indirect by 0.13 eV. The crystal's gap in HSE06 is 2.17 eV.", "In the DFT code's r²SCAN+rVV10, the layer's gap is 1.63 eV with spin–orbit coupling and 1.89 eV without. The edges weren't searched for, so the gap with it may be narrower.", "The remaining notes are on the crystal's structure and ground state.", "The ground state's band edges weren't searched for again with spin–orbit coupling, so its gap with that may be too wide."]}, "run_times": {"this_property": ["r²SCAN+rVV10 single point, 8 runs (20 atoms, 40 k-points): 11 to 24 s each on 16 vCPUs (Intel Xeon), summing to 2.5 min.", "r²SCAN+rVV10 single point, 3 runs (20 atoms, cell with vacuum): from 36 s to 48 s (both of those: 8 k-points) on 4 vCPUs (Intel Xeon), summing to 2.0 min.", "r²SCAN+rVV10 relaxation in a fixed cell, 4 runs (20 atoms, 8 k-points, cell with vacuum): from 30 s to 60 s (both of those: 6 steps) on 16 vCPUs (Intel Xeon), summing to 2.7 min.", "r²SCAN+rVV10 single point with band energies, 7 runs (20 atoms, cell with vacuum): from 19 s (6 k-points, bands at 8 k-points) to 1.8 min (6 k-points, bands at 50 k-points) on 16 vCPUs, summing to 7.3 min.", "HSE06 single point with band energies, 2 runs (20 atoms): 38 s (18 k-points, bands at 5 k-points) and 90 s (4 k-points, bands at 4 k-points, cell with vacuum) on 32 vCPUs (Intel Xeon).", "r²SCAN+rVV10+SOC single point with band energies (20 atoms, 4 k-points, bands at 16 k-points, cell with vacuum): 39 s on 16 vCPUs (Intel Xeon).", "Together these used 4.8 vCPU-hours."]}}